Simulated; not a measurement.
{"formula": "MgCd2S3", "space_group": "Imm2", "property": "point defect", "of": {"defect": "interstitial H"}, "method": {"name": "r²SCAN supercell at one k-point, searched from several starting structures in PBEsol, corrected for its size, and set against HSE06's band edges", "program": "VASP 6.6.1, with our DFT code for the band edges and the permittivity, and pydefect 0.10.1 for the correction", "known_error": "Hydrogen's levels were 0.07 eV from measured ones on average in eight semiconductors; formation energies were 0.5 eV off for Schottky and Frenkel pairs, nearly all in halides, and a like calculation of neutral oxygen vacancies was 0.8 eV off."}, "notes": ["Charges from +1 to −1 were calculated, in a supercell of 48 atoms whose images lie 10.1 Å apart. There, at one mean-value k-point, away from Γ, VASP relaxed twelve defect structures with PBEsol, and then, with r²SCAN, the best at each charge that the defect held. A relaxation stops, often at its first step in the second functional, once it is predicted to gain under 4 meV more in the first or 8 meV in the second, and that gain is counted. One that runs out of steps may have up to 50 meV left. The size correction (after Kumagai and Oba) uses a static permittivity of 7.9 to 8.0 by axis.", "H₂ is taken as no richer than at 1000 K and 1 bar, and all else is at 0 K. Steam and hydrogen's other gaseous compounds are counted only as solids at 0 K, so in a crystal that hydrogen reduces easily the true formation energy is higher.", "Only its likeliest places were calculated, so a lower one may have been missed. Only the nearest neighbours are listed, so longer bonds may be left out. HSE06 often makes so wide a gap too narrow, by a few tenths of an eV or, in the widest, by over 2 eV, so levels may lie further from one edge or both than is given, and one just inside the true gap may be missed. The edges' error also passes into the formation energies of charged states, and of those with a shallow or localised carrier.", "The remaining notes are on the crystal's structure and ground state.", "The gap in r²SCAN is typically 20 to 30% too narrow, by our tests."], "caution": "Some of these results are doubtful; see the notes after them.", "structure": {"cell": {"a": 4.107, "b": 12.308, "c": 5.796}, "sites": [["Mg", "2a", 0, 0, 0], ["Cd", "4d", 0, 0.3347, 0.0031], ["S", "2b", 0, 0.5, 0.2676], ["S", "4d", 0, 0.162, 0.2444]], "relaxed_in": "r²SCAN", "starting_structure": "a calculated one from the Alexandria database"}, "values": {"host_band_gap_eV": 2.78, "stable_charges": [1, -1], "transition_levels": [{"charges": "+1/-1", "above_valence_band_eV": 2.19, "below_conduction_band_eV": 0.59}], "formation_energy_with_fermi_level_at_valence_band_top_eV": {"+1": 0.0, "-1": 4.38}, "formation_energy_with_fermi_level_in_mid_gap_eV": 1.39, "growth_for_these_energies": {"favours_the_defect": "most", "chemical_potentials_from_elements_at_0_K_eV": {"H": -0.71}, "in_equilibrium_with": ["H₂ gas at 1000 K and 1 bar"]}}, "ground_state": {"method": "r²SCAN", "program": "our DFT code", "energy_above_hull_meV_per_atom": 12, "magnetic_order": "none"}, "notes_on_the_results": {"notes": ["Aligned by the mean electrostatic potential, HSE06's valence-band top lies 0.40 eV below r²SCAN's, and its conduction-band bottom 0.14 eV above r²SCAN's, whose gap is 2.24 eV with the supercell's settings. Unless it is said below, a deep level stays put while those edges move, so its depth changes by that edge's shift.", "The level (+1/−1) takes more than one electron at once (negative U), and there the charge 0 lies 0.55 eV higher by a hydrogen-like estimate.", "At a charge of +1, it has 1 S at 1.33 Å. At a charge of −1, it has 2 Mg at 2.08 Å and 2 Cd at 2.27 to 2.35 Å.", "Another form of this crystal is 5 meV per atom lower, so this one may be unstable to a distortion that this supercell can't hold."]}, "run_times": {"this_property": ["Our DFT code, r²SCAN single point (6 atoms, 64 k-points): 7 s on 4 vCPUs (AMD EPYC).", "Our DFT code, HSE06 single point (6 atoms, 72 k-points): 27 s on 16 vCPUs (AMD EPYC).", "Our DFT code, r²SCAN single point with band energies (6 atoms, 135 k-points, bands at 4 k-points): 7 s on 4 vCPUs (AMD EPYC).", "Our DFT code, r²SCAN DFPT Γ-point phonons, permittivity and Born charges with their ground state (6 atoms, 120 k-points, further k-points of its own for the field's response): 30 s on 16 vCPUs (AMD EPYC).", "pydefect, finite-size charge corrections, 12 runs: 2 to 3 s each on 4 vCPUs (AMD EPYC), summing to 28 s.", "Its runs, timed or not, include those on the perfect crystal, and any on an element, but not those behind its hull of competing phases."]}}